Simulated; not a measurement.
{"material": "amorphous C₅₀H₅₀ at 1.538 g/cm³", "family": "covalent amorphous films", "design": {"base": "C", "second": "H", "second_percent": 50, "third": null, "third_percent": 0, "fourth": null, "fourth_percent": 0, "packing": 69}, "nominal_atomic_percent": {"C": 50.0, "H": 50.0}, "method": "One cell of this glass, which learned potentials quenched from the melt and DFT then relaxed. One cell's values scatter about the glass's. Springs hindered gas molecules from forming while it was hot, and where there is Si they also hinder any O from bonding to C or H. The density is an input. So fast a quench leaves far more dangling bonds than a real film has, and the composition may really crystallise or unmix. VASP then calculated the cells in r²SCAN+rVV10 at one k-point, without spin. A cell counts as relaxed if no force is over 0.15 eV/Å. A learned potential proposes how the ions follow a strain or a field, and directions in which it slides are pinned. That can leave one cell's modulus a fifth too high. The moduli are Voigt's averages, an upper bound. Neighbours are counted within 0.4 Å of the sum of their covalent radii but not across four-membered rings, and their means are over the atoms other than hydrogen. The mean bond length averages each kind of bond's median, and leaves out bonds to hydrogen. The formation energy is from the elements' crystals and molecules, whose runs had their own cutoff and k-meshes, with no correction. The electrons' responses are plain r²SCAN's. The spectrum is of independent electrons on a finer mesh, with the empty bands raised by HSE06's shift. The index is at 633 nm, from ε∞ in a finite field, with that spectrum's dispersion. A defect's absorption can pull a cell's index below √ε∞.", "check_against_measurements": {"summary": "Against measurements on deposited films, at their measured densities, this method's mean error, and its root-mean-square error in a change, were: Young's modulus 15% high and 31% (9 cases, and 4 with no value); index 31% high and 76% (10 cases, and 7 with no value); dielectric constant κ 4% low and 23% (13 cases, and 1 with no value). Over amorphous materials of all sorts, they were 1% high and 2% for 50 bond lengths, and 1% high and 13% for 53 coordination numbers. The index did no better than predicting no change. No formation energy or thermal conductivity was compared.", "properties": {"Young's modulus": {"bar": "missed, with an error in a change of 31%, against a bar of 22% and 143% for predicting no change", "least_change_taken_as_resolved": "37%"}, "dielectric constant κ": {"bar": "missed, with an error in a change of 23%, against a bar of 15% and 40% for predicting no change", "least_change_taken_as_resolved": "27%"}, "mean bond length": {"bar": "missed, with an error in a change of 2.7% among films, against a bar of 2% and 22% for predicting no change", "least_change_taken_as_resolved": "4%"}, "mean coordination number": {"bar": "missed, with an error in a change of 13% (15% among films), against a bar of 10% and 69% for predicting no change", "least_change_taken_as_resolved": "17%"}}, "failed": {"refractive index": "an error in a change of 76%, against a bar of 3.5% and 18% for predicting no change"}}, "atoms_in_the_cell": {"C": 76, "H": 76}, "density_g_per_cm3": 1.538, "youngs_modulus_gpa": 59.286, "mean_coordination": 3.316, "mean_bond_length_angstrom": 1.453, "formation_energy_ev_per_atom": 0.064, "pressure_gpa": 4.369, "bulk_modulus_gpa": 56.254, "shear_modulus_gpa": 22.383, "failures": [], "structure_from_the_learned_potential": {"cubic_cell_side_angstrom": 10.223, "positions_angstrom": {"C": [[6.798, 9.469, 9.456], [9.815, 8.463, 4.468], [0.998, 9.145, 7.457], [8.212, 2.432, 4.224], [5.569, 10.04, 1.404], [10.014, 2.876, 9.545], [5.995, 2.376, 3.24], [6.408, 3.463, 5.477], [7.767, 9.293, 5.899], [0.457, 3.224, 1.731], [3.65, 4.347, 5.28], [0.808, 0.777, 1.092], [1.207, 2.162, 4.485], [2.299, 0.296, 3.395], [7.148, 5.141, 8.428], [10.019, 0.615, 10.209], [4.7, 4.464, 8.588], [3.984, 1.428, 0.223], [3.705, 0.715, 6.828], [5.115, 2.27, 2.076], [4.958, 9.227, 2.555], [4.409, 3.528, 1.728], [7.514, 5.081, 0.91], [5.512, 3.028, 4.384], [9.252, 6.126, 5.352], [8.92, 3.757, 6.131], [4.891, 4.632, 1.146], [4.244, 6.587, 5.897], [4.144, 3.388, 4.508], [3.328, 1.147, 8.168], [5.611, 9.19, 0.135], [9.788, 8.218, 2.951], [0.903, 1.792, 2.043], [8.104, 1.535, 2.044], [5.74, 1.387, 8.752], [9.195, 2.96, 7.236], [8.288, 1.905, 7.536], [2.494, 9.696, 2.265], [0.58, 3.408, 0.263], [7.613, 5.271, 2.388], [1.775, 5.77, 5.947], [2.929, 0.015, 4.615], [4.308, 1.237, 9.114], [8.212, 5.796, 8.922], [1.444, 6.178, 0.666], [1.481, 1.454, 3.296], [7.994, 8.732, 7.282], [7.856, 3.273, 5.223], [1.809, 1.837, 5.662], [5.861, 8.066, 2.895], [4.915, 1.19, 1.276], [7.351, 2.021, 3.177], [6.759, 8.584, 8.189], [8.173, 6.216, 0.12], [6.131, 4.836, 0.371], [2.754, 0.817, 5.707], [1.571, 5.528, 2.0], [1.677, 9.9, 1.191], [7.794, 6.315, 5.152], [0.974, 4.168, 7.713], [8.566, 9.211, 4.83], [9.027, 1.74, 9.907], [3.325, 7.652, 8.721], [1.212, 4.324, 2.449], [10.157, 7.146, 5.112], [6.842, 0.673, 9.019], [3.226, 5.467, 5.803], [8.047, 2.012, 0.794], [6.469, 9.986, 5.679], [3.554, 8.659, 2.3], [10.188, 3.318, 8.167], [0.801, 4.902, 6.533], [1.307, 6.872, 5.276], [5.996, 4.83, 9.242], [8.128, 1.361, 8.743], [9.713, 4.921, 5.944]], "H": [[4.173, 3.709, 9.166], [9.471, 9.917, 0.221], [3.724, 8.35, 7.995], [0.637, 5.796, 0.052], [3.352, 3.576, 1.97], [6.469, 0.354, 4.769], [7.606, 1.621, 6.76], [7.357, 5.46, 4.668], [5.667, 9.246, 5.594], [1.307, 7.251, 0.778], [8.129, 4.217, 0.647], [0.309, 0.397, 9.274], [7.284, 6.454, 6.105], [1.692, 9.208, 0.359], [2.005, 7.574, 4.837], [7.014, 4.539, 2.917], [8.687, 9.404, 7.789], [8.536, 7.792, 7.218], [4.692, 9.312, 9.796], [9.239, 2.13, 4.136], [6.6, 10.2, 1.717], [1.584, 9.587, 8.252], [1.883, 4.319, 8.281], [4.146, 7.108, 9.179], [8.964, 0.936, 2.319], [5.666, 7.217, 2.241], [1.631, 2.429, 6.542], [9.619, 9.15, 2.413], [7.583, 7.131, 0.251], [6.135, 2.909, 6.392], [6.647, 7.549, 8.501], [7.124, 4.857, 7.391], [0.446, 8.291, 7.843], [0.319, 9.883, 7.038], [3.775, 7.565, 5.817], [2.801, 8.211, 9.487], [8.209, 9.783, 3.979], [4.151, 5.42, 1.009], [4.848, 4.083, 7.581], [4.765, 6.547, 6.853], [2.104, 6.128, 2.732], [2.295, 1.279, 8.464], [9.157, 6.431, 0.524], [3.6, 9.395, 4.694], [3.459, 2.903, 3.821], [4.989, 6.472, 5.119], [5.651, 8.137, 0.418], [6.142, 4.487, 5.748], [7.717, 9.232, 10.002], [7.201, 2.614, 0.508], [4.112, 9.919, 6.868], [8.999, 7.518, 2.692], [1.481, 4.158, 3.48], [5.843, 8.832, 7.657], [0.441, 9.132, 4.654], [0.508, 7.8, 2.62], [6.206, 0.395, 6.517], [7.261, 6.251, 2.668], [1.43, 3.987, 10.169], [8.646, 5.186, 2.726], [2.365, 6.044, 0.095], [4.039, 5.32, 8.492], [1.678, 8.809, 6.687], [6.913, 8.336, 2.811], [4.922, 9.908, 3.401], [0.535, 3.0, 4.483], [9.075, 6.005, 8.303], [3.555, 8.08, 1.376], [2.629, 6.975, 8.228], [4.582, 1.305, 6.525], [3.0, 1.809, 0.46], [5.918, 2.369, 8.327], [7.589, 7.184, 4.551], [9.628, 3.342, 2.017], [3.355, 7.936, 3.102], [5.686, 7.728, 3.912]]}}, "structure_relaxed_by_dft": {"cubic_cell_side_angstrom": 10.223, "positions_angstrom": {"C": [[6.748, 9.452, 9.452], [9.793, 8.471, 4.53], [0.968, 9.231, 7.53], [8.208, 2.378, 4.3], [5.53, 10.09, 1.378], [10.012, 2.859, 9.581], [5.976, 2.28, 3.348], [6.409, 3.392, 5.602], [7.722, 9.26, 5.931], [0.45, 3.239, 1.774], [3.52, 4.098, 5.479], [0.819, 0.789, 1.097], [1.185, 2.145, 4.481], [2.304, 0.281, 3.405], [7.267, 5.178, 8.451], [9.991, 0.593, 0.033], [4.794, 4.68, 8.471], [3.975, 1.566, 0.229], [3.686, 0.734, 6.841], [5.123, 2.287, 2.151], [4.974, 9.256, 2.542], [4.478, 3.598, 1.844], [7.552, 5.087, 0.931], [5.493, 2.874, 4.54], [9.219, 6.114, 5.391], [8.932, 3.724, 6.183], [4.94, 4.644, 1.147], [4.119, 6.375, 5.14], [4.156, 3.272, 4.631], [3.336, 1.297, 8.15], [5.535, 9.228, 0.111], [9.804, 8.218, 3.013], [0.907, 1.801, 2.053], [8.095, 1.547, 2.084], [5.754, 1.425, 8.804], [9.231, 2.907, 7.26], [8.34, 1.826, 7.548], [2.514, 9.7, 2.263], [0.553, 3.424, 0.302], [7.601, 5.224, 2.421], [1.757, 5.767, 5.992], [2.925, 0.004, 4.632], [4.304, 1.339, 9.121], [8.312, 5.831, 8.983], [1.479, 6.236, 0.716], [1.492, 1.448, 3.298], [7.955, 8.681, 7.306], [7.857, 3.228, 5.288], [1.76, 1.81, 5.673], [5.914, 8.106, 2.846], [4.887, 1.257, 1.29], [7.331, 1.972, 3.243], [6.715, 8.542, 8.209], [8.221, 6.235, 0.198], [6.165, 4.854, 0.352], [2.724, 0.802, 5.726], [1.594, 5.545, 2.037], [1.714, 9.923, 1.179], [7.762, 6.278, 5.143], [0.992, 4.13, 7.739], [8.529, 9.201, 4.864], [9.016, 1.734, 9.942], [3.337, 7.518, 8.533], [1.222, 4.338, 2.48], [10.117, 7.149, 5.191], [6.835, 0.66, 9.03], [3.121, 5.353, 5.665], [8.041, 2.032, 0.836], [6.418, 9.946, 5.719], [3.578, 8.665, 2.288], [10.213, 3.279, 8.202], [0.776, 4.897, 6.586], [1.266, 6.898, 5.373], [6.065, 4.902, 9.222], [8.131, 1.337, 8.773], [9.689, 4.917, 6.007]], "H": [[3.939, 4.568, 9.142], [9.423, 9.925, 0.346], [3.811, 7.824, 7.599], [0.728, 5.83, 0.041], [3.473, 3.747, 2.231], [6.407, 0.294, 4.794], [7.707, 1.491, 6.745], [7.331, 5.382, 4.721], [5.608, 9.205, 5.664], [1.259, 7.296, 0.864], [8.163, 4.221, 0.656], [0.249, 0.316, 9.317], [7.234, 6.495, 6.078], [1.749, 9.243, 0.331], [1.943, 7.625, 4.94], [7.043, 4.427, 2.908], [8.655, 9.348, 7.815], [8.491, 7.733, 7.229], [4.624, 9.373, 9.753], [9.24, 2.091, 4.191], [6.578, 0.032, 1.642], [1.623, 9.806, 8.179], [1.926, 4.266, 8.276], [4.085, 7.065, 9.179], [8.955, 0.938, 2.355], [5.677, 7.242, 2.219], [1.528, 2.373, 6.559], [9.648, 9.149, 2.463], [7.631, 7.161, 0.306], [6.221, 2.847, 6.543], [6.605, 7.51, 8.547], [7.273, 4.899, 7.41], [0.455, 8.464, 8.113], [0.249, 9.897, 7.052], [3.727, 7.388, 5.07], [2.914, 8.391, 9.023], [8.162, 9.762, 4.004], [4.227, 5.471, 1.084], [4.82, 3.782, 7.845], [4.983, 6.421, 5.813], [2.125, 6.137, 2.785], [2.307, 1.513, 8.428], [9.198, 6.434, 0.639], [3.616, 9.398, 4.716], [3.498, 2.891, 3.853], [4.491, 6.063, 4.159], [5.533, 8.171, 0.398], [6.122, 4.421, 5.853], [7.65, 9.197, 10.028], [7.211, 2.667, 0.555], [4.035, 9.923, 6.975], [9.021, 7.508, 2.738], [1.492, 4.161, 3.513], [5.797, 8.773, 7.666], [0.415, 9.143, 4.74], [0.537, 7.798, 2.711], [6.168, 0.374, 6.552], [7.164, 6.165, 2.728], [1.38, 4.035, 10.195], [8.633, 5.2, 2.785], [2.438, 6.196, 0.191], [4.6, 5.503, 7.782], [1.576, 8.751, 6.772], [6.959, 8.376, 2.676], [4.934, 9.924, 3.402], [0.51, 2.983, 4.466], [9.182, 6.081, 8.384], [3.584, 8.101, 1.35], [2.544, 6.806, 8.304], [4.573, 1.268, 6.464], [3.014, 2.015, 0.462], [5.985, 2.432, 8.464], [7.569, 7.102, 4.474], [9.623, 3.348, 2.089], [3.377, 7.932, 3.079], [5.812, 7.79, 3.882]]}}, "run_times": ["melt and quenches on learned NEPs in LAMMPS, and an anneal on PET-MAD-S 1.6, 6 runs (152 atoms): 10,534 to 12,219 s each on 4 vCPUs (AMD EPYC).", "r²SCAN+rVV10 relaxation in VASP, 5 runs (152 atoms): 522 to 4,660 s each on 16 vCPUs (AMD EPYC, Intel Xeon).", "a step, with no result, 3 runs: 3,124 to 4,181 s each on 16 vCPUs (AMD EPYC, Intel Xeon).", "r²SCAN+rVV10 elastic constants in VASP, 5 runs (152 atoms): 935 to 2,446 s each on 16 vCPUs (AMD EPYC, Intel Xeon).", "HSE06 levels in VASP, 3 runs (152 atoms): 57 to 338 s each on 16 vCPUs (AMD EPYC, Intel Xeon).", "r²SCAN optical spectrum in VASP, 3 runs (152 atoms): 329 to 1,789 s each on 16 vCPUs (AMD EPYC, Intel Xeon)."]}